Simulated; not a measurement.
{"material": "amorphous Si₃₀Ge₂₀Se₃₁Te₁₉", "nominal_atomic_percent": {"Ge": 20.0, "Se": 31.0, "Si": 30.0, "Te": 19.0}, "how_its_cells_were_made": "A learned potential (a NEP) cooled 6 melts of about 100 atoms (starting temperature 1200 K) at 0.7 K/ps, under 0.3 GPa, and another, PET-MAD, annealed them. VASP, in r²SCAN+rVV10 without spin, then relaxed each glass's atoms and volume at 0 K. The melts were cooled under a load, which was chosen to bring six trial glasses near their measured densities. So fast a quench leaves more disorder than a real glass has, and the composition may really crystallise or unmix.", "cell": "Number 1 of 6. One cell's values scatter about the glass's.", "atoms_in_the_cell": {"Ge": 20, "Se": 31, "Si": 30, "Te": 19}, "structure": {"method": "A learned potential's quench, last relaxed in r²SCAN+rVV10 by our DFT code.", "cubic_cell_side_angstrom": 14.318, "positions_angstrom": {"Ge": [[9.33, 10.65, 4.54], [1.21, 14.12, 2.42], [12.35, 11.22, 13.72], [13.79, 7.93, 13.02], [3.08, 6.61, 2.5], [13.47, 6.24, 9.74], [1.16, 11.65, 3.39], [3.09, 10.03, 12.16], [1.52, 11.88, 13.14], [7.66, 12.56, 9.8], [13.97, 5.19, 1.57], [11.35, 7.67, 13.37], [2.22, 12.83, 6.83], [0.17, 9.58, 5.56], [12.98, 2.87, 1.57], [14.05, 0.72, 0.61], [2.84, 2.4, 12.84], [14.19, 5.54, 13.41], [10.11, 5.78, 12.34], [8.36, 0.13, 5.59]], "Se": [[3.1, 5.78, 8.66], [7.95, 4.49, 5.05], [0.32, 7.84, 7.39], [5.41, 11.97, 9.37], [3.54, 10.96, 4.1], [11.19, 14.19, 9.73], [0.16, 14.04, 6.15], [7.71, 0.18, 8.15], [6.45, 6.13, 8.17], [6.58, 8.91, 10.73], [3.43, 0.58, 1.95], [11.23, 13.85, 2.39], [12.88, 11.1, 8.1], [10.76, 0.31, 13.3], [2.25, 2.74, 5.02], [7.86, 13.37, 12.05], [5.39, 3.0, 6.97], [3.98, 8.18, 13.44], [5.67, 2.87, 3.18], [11.5, 7.37, 6.58], [9.2, 11.28, 1.45], [6.41, 5.58, 11.69], [4.14, 13.92, 5.85], [1.8, 9.23, 10.14], [13.18, 11.89, 11.52], [7.74, 0.58, 1.37], [3.96, 9.19, 7.31], [2.06, 13.51, 9.13], [5.61, 12.08, 0.74], [2.41, 4.26, 1.72], [10.63, 2.49, 7.02]], "Si": [[2.51, 1.41, 8.75], [9.35, 11.0, 9.07], [2.36, 7.9, 8.26], [8.34, 5.63, 7.01], [2.46, 10.44, 6.02], [6.7, 11.63, 13.05], [0.57, 1.07, 4.38], [3.43, 2.61, 2.94], [13.93, 9.61, 0.36], [7.49, 6.87, 10.08], [4.86, 11.55, 11.55], [7.45, 12.69, 1.93], [10.33, 9.51, 10.62], [9.25, 7.64, 6.24], [5.67, 4.21, 5.01], [12.55, 10.14, 10.17], [13.99, 8.38, 10.72], [11.01, 12.43, 8.22], [11.31, 6.25, 8.61], [3.6, 1.62, 6.65], [9.98, 0.9, 1.04], [13.12, 8.66, 2.32], [9.71, 1.28, 8.73], [8.34, 10.15, 13.94], [10.44, 9.86, 12.96], [9.88, 7.18, 10.27], [9.96, 4.35, 8.23], [12.22, 13.49, 0.33], [6.03, 7.66, 12.57], [1.19, 4.92, 9.66]], "Te": [[3.54, 13.46, 12.48], [10.81, 13.3, 5.89], [0.35, 2.75, 8.7], [6.94, 12.34, 4.37], [1.92, 10.33, 1.16], [10.37, 3.34, 1.32], [12.91, 2.55, 4.19], [2.09, 5.03, 12.08], [9.04, 3.15, 10.28], [11.51, 6.83, 1.59], [0.59, 7.49, 3.79], [0.45, 1.22, 12.48], [12.48, 4.56, 11.63], [8.46, 8.11, 3.96], [12.16, 10.6, 3.49], [4.26, 6.25, 4.93], [7.59, 7.82, 0.22], [4.12, 2.32, 10.4], [8.16, 9.82, 7.16]]}}, "density": {"method": "The volume that VASP's r²SCAN+rVV10 gave after the learned potential's quench.", "known_error": "It was about 4% under the measured density in 32 chalcogenide glasses and films.", "g_per_cm3": 4.05}, "thermal_conductivity": {"method": "Calculated by the harmonic theory of Allen and Feldman, in r²SCAN+rVV10 without spin, by our plane-wave PAW DFT code. That relaxed the cell's atoms again at its volume, to 0.003 eV/Å, and found its force constants by perturbation theory, at 300 eV and Γ. They were interpolated to 4×4×4 wavevectors, with the long-ranged forces of the Born charges. A mode's diffusivity sums its couplings to the others by the heat flux, and we gave that sum's delta function a Gaussian's standard deviation of 0.47 meV, which is four spacings of the lower half of the modes. The modes have Bose–Einstein statistics, and the structure is frozen at every temperature. Anharmonicity, the long free paths of sound waves, any electrons' heat and a film's interfaces are left out.", "known_error": "It usually reads low, and it failed its check on changes. For about 35 chalcogenide glasses and films at room temperature, it gave a median of about 0.75 of the measured value, and 0.6 to 1.15 for eight in ten. Most bulk selenides read about 0.7, as did Ge₂Sb₂Te₅, the best-measured film, while one laboratory's films and two Te-rich glasses mostly read high. It followed the changes among bulk Ge–Ga–Se glasses, but among like tellurides it did worse than assuming none. Other temperatures are unchecked, and many such glasses soften or crystallise below 600 K.", "at_300_k_w_per_m_k": 0.146, "along_x_y_and_z_at_300_k_w_per_m_k": [0.128, 0.166, 0.145], "by_temperature_w_per_m_k": {"100 K": 0.127, "150 K": 0.137, "200 K": 0.142, "250 K": 0.145, "300 K": 0.146, "400 K": 0.148, "500 K": 0.149, "600 K": 0.15}, "notes_on_the_results": {"cautions": ["It had an imaginary mode of 5.4 cm⁻¹ at Γ, and was pushed along that and relaxed again."]}}, "dielectric_response": {"method": "Perturbation theory in r²SCAN+rVV10 by our DFT code, on one shifted k-point, with the ions' part from the harmonic modes at Γ. One soft mode can dominate that part in a cell.", "known_error": "These weren't checked against measurements, and defect levels in a quenched cell's gap can inflate them. In 99 chalcogenide cells the electronic constant was a median 6% above that of a method in VASP, and the static one 9%. In this cell, the program warned that the k-points may be too few for this response.", "electronic_dielectric_constant": 9.06, "static_dielectric_constant": 12.4, "mean_born_charges_e": {"Ge": 1.28, "Se": -1.52, "Si": 1.55, "Te": -1.32}}, "run_times": ["r²SCAN+rVV10 relaxation, perturbation theory with a field and Allen–Feldman sums in our DFT code (100 atoms): 2,371 s on 16 vCPUs (AMD EPYC)."]}